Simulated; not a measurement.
{"formula": "Sc2TiInN", "space_group": "P4/mmm", "property": "electric field gradients and quadrupole couplings", "method": {"name": "r²SCAN", "program": "dft", "known_error": "In our tests on 74 crystals, none a known magnet or with a U, 83 quadrupole couplings lay typically 10% from the measured ones, but small ones can be far off, and in four salts with nearly degenerate d orbitals Fe's Mössbauer splittings were mostly 1.6 to 3 times too large."}, "notes": ["The gradients are for atoms at rest. Vzz is the tensor's principal value of largest size. A coupling is the size of eQVzz/h, for the isotope's tabulated quadrupole moment Q (Stone, IAEA, INDC(NDS)-0833, 2021).", "Spin–orbit coupling is left out, which can move the gradients at and beside In. In our tests it moved some heavy elements' by next to nothing, and Bi's in Bi₂Se₃ by over half.", "The gradients are those of the magnetic state, whose order, uneven filling of the orbitals or slight distortion can give a site a gradient or an asymmetry that the structure's symmetry forbids. Where it makes a site's atoms differ, the largest is given. An NQR line leaves out the hyperfine field of that order, which would split it.", "The remaining notes are on the crystal's structure and ground state.", "r²SCAN can give a metal moments that are too large, or that the real one lacks, and can choose the wrong order."], "caution": "Some of these results are doubtful; see the notes after them.", "values": {"sites": {"Sc": {"Vzz_1e21_V_per_m2": -5.89, "asymmetry": 0.21, "isotope": "45Sc", "quadrupole_coupling_size_MHz": 31.3, "highest_NQR_line_MHz": 6.68}, "Ti": {"Vzz_1e21_V_per_m2": -9.15, "asymmetry": 0.0, "isotope": "49Ti", "quadrupole_coupling_size_MHz": 54.7, "highest_NQR_line_MHz": 11.7}, "In": {"Vzz_1e21_V_per_m2": -2.8, "asymmetry": 0.0, "Vzz_axis": "along c", "isotope": "115In", "quadrupole_coupling_size_MHz": 52.2, "highest_NQR_line_MHz": 8.7}, "N": {"Vzz_1e21_V_per_m2": -1.2, "asymmetry": 0.0, "isotope": "14N", "quadrupole_coupling_size_MHz": 0.594, "highest_NQR_line_MHz": 0.446}}}, "structure": {"cell": {"a": 4.475, "c": 4.173}, "sites": [["Sc", "2e", 0, 0.5, 0.5], ["Ti", "1a", 0, 0, 0], ["In", "1c", 0.5, 0.5, 0], ["N", "1b", 0, 0, 0.5]], "relaxed_in": "r²SCAN", "starting_structure": "a calculated one from the Alexandria database"}, "ground_state": {"method": "r²SCAN", "program": "dft", "energy_above_hull_meV_per_atom": 29, "magnetic_order": "antiferromagnetic"}, "notes_on_the_results": {"notes": ["By Löwdin's projections, In's p orbital along the axis of Vzz holds 0.99 electrons, and the two across it 0.98 each on average. These counts move charge from anions to cations, so they compare only between sites with like neighbours, and to about 0.03 electron. In our tests an imbalance of under 0.2 electron followed the gradient poorly.", "At Sc, Ti and N, a coarser mesh of k-points may change the gradient by up to a quarter, or by 0.04 × 10²¹ V/m² where it is small."]}, "run_times": {"this_property": ["r²SCAN single point with electric field gradients, 2 runs (10 atoms, spin-polarised): 17 s (1,078 k-points) and 29 s (2,268 k-points) on 16 vCPUs (AMD EPYC).", "r²SCAN single point (10 atoms, 512 k-points, spin-polarised): 38 s on 4 vCPUs (AMD EPYC).", "Together these used 15 vCPU-minutes."]}}